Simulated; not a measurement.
{"formula": "Bi2Si3O9", "space_group": "P6_3/m", "property": "point defect", "of": {"defect": "N on O's site", "site": ["O", "12i", 0.0787, 0.6632, 0.6086]}, "method": {"name": "HSE06 supercell at one k-point, with the atoms held where r²SCAN left them after a search in PBEsol, and corrected for its size", "program": "VASP 6.6.1, with our DFT code for the band gap and the permittivities, and pydefect 0.10.1 for the correction", "known_error": "Only two deep acceptors' levels were checked, which were 0.06 and 0.13 eV deeper than measured."}, "notes": ["Charges from +1 to −1 were calculated, in a supercell of 84 atoms whose images lie 9.5 Å apart. There, at one mean-value k-point, away from Γ, VASP relaxed eleven defect structures with PBEsol, and then, with r²SCAN, the best at each charge that the defect held. A relaxation stops, often at its first step in the second functional, once it is predicted to gain under 4 meV more in the first or 8 meV in the second, and that gain is counted. One that runs out of steps may have up to 50 meV left. The size correction (after Kumagai and Oba) uses a static permittivity of 7.3 to 11.1 by axis. Of two sites it is on the one that is lowest at a charge of −1, by 0.09 eV in PBEsol. Its other charges were started only there, and on another site its levels may differ.", "Each charge's spin was chosen at a k-point that splits degenerate levels, and in PBEsol unless another came close there, so a higher one may be the true one. Only the nearest neighbours are listed, so longer bonds may be left out.", "In such a compound of Bi, HSE06's gap may be too wide as well as too narrow, and the levels' depths err with it.", "The remaining notes are on the crystal's structure and ground state.", "With spin–orbit coupling a gap in r²SCAN is usually too narrow, so it needn't be nearer the real one than the gap without."], "structure": {"cell": {"a": 6.844, "c": 9.51}, "sites": [["Bi", "4f", "1/3", "2/3", 0.0252], ["Si", "6h", 0.2793, 0.0653, 0.25], ["O", "6h", 0.0565, 0.8102, 0.25], ["O", "12i", 0.0787, 0.6632, 0.6086]], "relaxed_in": "r²SCAN", "starting_structure": "a calculated one from the Materials Project"}, "values": {"host_band_gap_eV": 5.09, "stable_charges": [1, 0, -1], "transition_levels": [{"charges": "+1/0", "above_valence_band_eV": 0.67, "below_conduction_band_eV": 4.41}, {"charges": "0/-1", "above_valence_band_eV": 1.86, "below_conduction_band_eV": 3.23}]}, "ground_state": {"method": "r²SCAN", "program": "our DFT code", "energy_above_hull_meV_per_atom": 3, "magnetic_order": "none"}, "notes_on_the_results": {"notes": ["VASP then ran HSE06 on three of the defect's structures and on the perfect cell, with the atoms held. Those are the states that were stable in r²SCAN or might become so, and the hybrid hasn't tested any other charge. The valence-band top is the perfect cell's highest level, moved by r²SCAN's step from its k-point to the true top, and the gap of 5.1 eV is HSE06's by our DFT code. These values leave out spin–orbit coupling, which narrows the ground state's gap by 0.31 eV.", "As the Fermi level rises through the gap, the defect's charge goes from +1 to 0, then −1. (+1/0) lies 0.67 eV above the valence-band top and 4.41 eV below the conduction-band bottom. (0/−1) lies 1.86 eV above the valence-band top and 3.23 eV below the conduction-band bottom.", "Counting from the valence-band top, the study from r²SCAN's energies, in the same gap, has (+1/0) at 0.76 eV; (0/−1) at 1.92 eV.", "At a charge of −1, it has 1 Si at 1.66 Å and 2 Bi at 2.11 to 2.32 Å, where O had 1 Si at 1.61 Å and 1 Bi at 2.15 Å. At a charge of 0, with one unpaired electron and 81% of the atoms' spin on one N, it has 1 Si at 1.72 Å and 1 Bi at 2.25 Å, where O had 1 Si at 1.61 Å and 1 Bi at 2.15 Å. At a charge of +1, with two unpaired electrons and 77% of the atoms' spin on one N, it has 1 Si at 1.77 Å and 1 Bi at 2.39 Å, where O had 1 Si at 1.61 Å and 1 Bi at 2.15 Å.", "The remaining notes are on the crystal's structure and ground state.", "Without spin–orbit coupling, a wide gap in r²SCAN of an oxide of Bi is typically within about 10% of the measured edge of absorption."]}, "run_times": {"this_property": ["Our DFT code, r²SCAN single point (28 atoms, 48 k-points): 11 s on 4 vCPUs (AMD EPYC).", "Our DFT code, r²SCAN single point (28 atoms, 144 k-points): 8 s on 16 vCPUs (AMD EPYC).", "Our DFT code, HSE06 single point (28 atoms, 18 k-points): 41 s on 16 vCPUs (AMD EPYC).", "Our DFT code, r²SCAN single point with band energies (28 atoms, 75 k-points, bands at 4 k-points): 20 s on 4 vCPUs (AMD EPYC).", "Our DFT code, r²SCAN DFPT Γ-point phonons, permittivity and Born charges with their ground state (28 atoms, 48 k-points, further k-points of its own for the field's response): 85 s on 16 vCPUs (Intel Xeon).", "pydefect, finite-size charge corrections, 12 runs: 2 to 3 s each on 4 vCPUs, summing to 26 s.", "Its runs, timed or not, include those on the perfect crystal, and the semilocal search for the defect's structures."]}}